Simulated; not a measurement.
{"formula": "ZrRh3", "space_group": "Pm-3m", "property": "sound speeds, the Debye temperature, and rough estimates of the thermal conductivity", "method": {"name": "Christoffel's equation for sound, starting from the crystal as relaxed in BEEF-vdW", "program": "VASP 6.6.1", "run_in": "BEEF-vdW", "by_quantity": ["Debye temperature, longitudinal speed of sound, transverse speed of sound: BEEF-vdW, from the elastic constants"], "in_general": "The elastic constants, from strained cells in the ground state's own method, give the speeds and the Debye temperature. Cahill's model gives the conductivity of a glass, and Slack's formula a rough one for the crystal, with no scattering calculated and the anharmonicity guessed from Poisson's ratio. In our test on 51 measured crystals, with r²SCAN's elastic constants, Slack's was typically off by a factor of 2.6, either way. The ground state's own program gives the stresses. Our own scripts fit the elastic constants to them, and apply the published formulas."}, "structure": {"cell": {"a": 3.975}, "sites": [["Zr", "1a", 0, 0, 0], ["Rh", "3c", 0, 0.5, 0.5]], "relaxed_in": "BEEF-vdW", "starting_structure": "a measured one from the Crystallography Open Database"}, "values": {"longitudinal_sound_speed_of_a_polycrystal_in_km/s": 5.69, "shear_sound_speed_of_a_polycrystal_in_km/s": 3.18, "Debye_mean_of_the_sound_speeds_in_km/s": 3.52, "highest_sound_speed_in_any_direction_in_km/s": 6.01, "lowest_sound_speed_in_any_direction_in_km/s": 2.66, "acoustic_impedance_of_a_polycrystal_in_MRayl": 60.2, "Debye_temperature_from_the_elastic_constants_in_K": 418, "least_lattice_thermal_conductivity_at_300_K_by_Cahill's_model_in_W/(m_K)": 0.94, "lattice_thermal_conductivity_at_300_K_by_Slack's_formula_in_W/(m_K)": null}, "notes_on_the_results": {"notes": ["Sound, from the elastic constants by VASP's BEEF-vdW: in a polycrystal 5.69 km/s lengthwise and 3.18 in shear, from a bulk modulus of 200 GPa, a shear modulus of 107 GPa and a density of 10.58 g/cm³. Its acoustic impedance is 60.2 MRayl.", "The three waves' speeds in km/s are 5.32, 3.59 and 3.59 along a. Over all directions they range from 2.66 to 6.01.", "Debye temperature: 418 K, from a mean speed of 3.52 km/s, which is over the single crystal's directions and weights the slowest waves most.", "Cahill's model gives 0.94 W/(m K) at 300 K for the conductivity that its lattice would have as a glass, which is roughly the least that it could have.", "In BEEF-vdW it is a metal, whose electrons carry and scatter heat, so Slack's estimate is left out."]}, "run_times": {"this_calculation": ["The learned potential PET-OMat, finite-difference Hessian to precondition DFT's relaxation, 2 runs (4 atoms): 1 s each on 4 vCPUs (Intel Xeon).", "VASP, BEEF-vdW relaxation in a fixed cell for the elastic constants, 2 runs (4 atoms, 19×19×19 k-mesh, 1 step): 5.1 to 6.5 min each on 16 vCPUs (Intel Xeon).", "Together these used 3.1 vCPU-hours."]}}